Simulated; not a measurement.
{"formula": "LaRhO3", "space_group": "Pnma", "property": "surface energy and band edges", "of": {"face": "(0 1 0)", "terminations": ["LaO, with O at 1.59 Å beneath it as cut", "O, with Rh at 0.39 Å beneath it as cut"]}, "method": {"name": "r²SCAN on a slab", "program": "dft"}, "notes": ["The cut breaks 18.9 La–O (2.40 to 2.75 Å) and 6.3 Rh–O (2.05 Å) bonds per nm², for the two new faces together.", "The slab's two sides differ, so its energy and stress are their means, and any pair of numbers is in the order of the terminations.", "The slab is bare and stoichiometric. A learned potential (PET-OMat) chose its cut."], "caution": "Some of these results are doubtful; see the notes after them.", "structure": {"cell": {"a": 5.751, "b": 7.904, "c": 5.516}, "sites": [["La", "4c", 0.0616, 0.25, 0.4843], ["Rh", "4a", 0, 0, 0], ["O", "4c", 0.4759, 0.25, 0.5966], ["O", "8d", 0.2004, 0.5493, 0.6951]], "relaxed_in": "r²SCAN", "starting_structure": "a measured one from the Crystallography Open Database", "slab": {"atoms": 60, "thickness_A": 23.7, "surface_cell": {"a": 5.52, "b": 5.75, "gamma": 90.0}}}, "values": {"mean_surface_energy_J_per_m2": null, "ionisation_energy_eV": null, "electron_affinity_eV": null}, "ground_state": {"method": "r²SCAN", "program": "dft", "energy_above_hull_meV_per_atom": 0, "magnetic_order": "none"}, "notes_on_the_results": {"notes": ["As cut, the slab has an electric field inside, from a polar cut or from charge that passes between its sides, and it wasn't relaxed. Another termination of this face needn't have one. Such a field tilts a slab's levels, and makes its energy depend on its thickness. So its figures are unreliable, and none is given as a value.", "The remaining notes are on the crystal's structure and ground state.", "Learned potentials relaxed some other structures of this formula and put them higher, and DFT didn't calculate them, so one may still be lower.", "In our tests on compounds of Rh, Ir, Pd, Pt or Au with oxygen or a halogen, so narrow a gap in r²SCAN was typically 45 to 65% narrower than HSE06's, which may itself be too wide."], "on_the_method": {"known_error": "None applies, since it gives no value."}}, "run_times": {"this_property": ["The learned potential PET-OMat, first guess at the structure, which DFT may not use (20 atoms): 12 s on 4 vCPUs (AMD EPYC).", "The learned potential PET-OMat, screening and relaxations of candidate slabs, 3 runs (at most 128 atoms): from 94 s (1 face) to 7.3 min (13 faces) on 16 vCPUs, summing to 12 min.", "r²SCAN relaxation in a fixed cell, 6 runs (cell with vacuum): from 24 s (40 atoms, 12 k-points, 6 steps) to 1.7 min (120 atoms, 8 k-points, 5 steps) on 16 vCPUs (AMD EPYC), summing to 5.5 min.", "r²SCAN single point, 11 runs: from 10 s (40 atoms, 75 k-points) to 2.0 min (60 atoms, 100 k-points, cell with vacuum) on 16 vCPUs (AMD EPYC), summing to 7.8 min.", "r²SCAN single point, 5 runs: from 23 s (20 atoms, 140 k-points) to 34 s (40 atoms, 9 k-points, cell with vacuum) on 4 vCPUs (AMD EPYC), summing to 2.4 min.", "r²SCAN single point with band energies, 3 runs (cell with vacuum): from 80 s (60 atoms, 24 k-points, bands at 22 k-points) to 3.4 min (120 atoms, 15 k-points, bands at 18 k-points) on 16 vCPUs (AMD EPYC), summing to 6.1 min.", "r²SCAN single point with band energies, 2 runs (20 atoms, bands at 1 k-point): 16 s (64 k-points) and 17 s (90 k-points) on 4 vCPUs (AMD EPYC).", "HSE06 single point with band energies (20 atoms, 64 k-points, bands at 1 k-point): 45 s on 16 vCPUs (AMD EPYC).", "HSE06 single point, 3 runs (cell with vacuum): from 65 s (40 atoms, 9 k-points) to 4.4 min (80 atoms, 6 k-points) on 16 vCPUs (AMD EPYC), summing to 7.0 min.", "Together these used 11 vCPU-hours.", "These runs were for 4 cuts of its faces together."]}}